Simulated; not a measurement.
{"formula": "BaZn2(AsO4)2", "space_group": "P2_1/c", "property": "point defect", "of": {"defect": "interstitial H"}, "method": {"name": "r²SCAN supercell at one k-point, searched from several starting structures in PBEsol, corrected for its size, and set against HSE06's band edges", "program": "VASP 6.6.1, with our DFT code for the band edges and the permittivity, and pydefect 0.10.1 for the correction"}, "notes": ["Charges from +1 to −1 were calculated, in a supercell of 104 atoms whose images lie 12.7 Å apart. There, at one mean-value k-point, away from Γ, VASP relaxed eleven defect structures with PBEsol, and then, with r²SCAN, the best at each charge that the defect held. A relaxation stops, often at its first step in the second functional, once it is predicted to gain under 4 meV more in the first or 8 meV in the second, and that gain is counted. One that runs out of steps may have up to 50 meV left. The size correction (after Kumagai and Oba) uses a static permittivity of 7.2 to 7.5 by axis.", "Only its likeliest places were calculated, so a lower one may have been missed. Only the nearest neighbours are listed, so longer bonds may be left out. HSE06 often makes so wide a gap too narrow, by a few tenths of an eV or, in the widest, by over 2 eV, so levels may lie further from one edge or both than is given, and one just inside the true gap may be missed. The edges' error also passes into the formation energies of charged states, and of those with a shallow or localised carrier.", "The remaining notes are on the crystal's structure and ground state.", "The gap in r²SCAN is typically 20 to 30% too narrow, by our tests."], "structure": {"cell": {"a": 8.831, "b": 10.027, "c": 9.405, "beta": 91.41}, "sites": [["Ba", "4e", 0.2491, 0.0855, 0.1097], ["Zn", "4e", 0.0804, 0.6857, 0.0568], ["Zn", "4e", 0.4291, 0.0758, 0.7194], ["As", "4e", 0.0598, 0.0861, 0.7431], ["As", "4e", 0.4476, 0.7007, 0.067], ["O", "4e", 0.0093, 0.0638, 0.3076], ["O", "4e", 0.06, 0.1958, 0.6081], ["O", "4e", 0.0547, 0.6308, 0.6226], ["O", "4e", 0.2364, 0.08, 0.8174], ["O", "4e", 0.282, 0.6424, 0.0018], ["O", "4e", 0.4195, 0.1942, 0.5594], ["O", "4e", 0.4383, 0.6381, 0.6206], ["O", "4e", 0.4903, 0.1032, 0.2959]], "relaxed_in": "r²SCAN", "starting_structure": "a measured one from the Crystallography Open Database"}, "values": {"host_band_gap_eV": 5.2, "stable_charges": [1, -1], "transition_levels": [{"charges": "+1/-1", "above_valence_band_eV": 3.73, "below_conduction_band_eV": 1.47}], "formation_energy_with_fermi_level_at_valence_band_top_eV": {"+1": -2.21, "0": 1.89, "-1": 5.25}, "formation_energy_with_fermi_level_in_mid_gap_eV": 0.39, "growth_for_these_energies": {"favours_the_defect": "most", "chemical_potentials_from_elements_at_0_K_eV": {"H": -0.71}, "in_equilibrium_with": ["H₂ gas at 1000 K and 1 bar"]}, "capture_of_a_carrier": {"charge_before": -1, "captures": "hole", "zero_phonon_line_eV": 3.36, "relaxation_energy_eV": 1.49, "mean_phonon_energy_meV": 42, "huang_rhys_factor": 35.2, "classical_barrier_to_nonradiative_capture_eV": 0.59, "emission_peak_if_radiative_eV": 1.88, "emission_width_at_300_K_eV": 0.72}}, "ground_state": {"method": "r²SCAN", "program": "our DFT code", "energy_above_hull_meV_per_atom": 0, "magnetic_order": "none"}, "notes_on_the_results": {"notes": ["Aligned by the mean electrostatic potential, HSE06's valence-band top lies 0.90 eV below r²SCAN's, and its conduction-band bottom 0.44 eV above r²SCAN's, whose gap is 3.86 eV with the supercell's settings. Unless it is said below, a deep level stays put while those edges move, so its depth changes by that edge's shift.", "The level (+1/−1) takes more than one electron at once (negative U), and there the charge 0 lies 0.37 eV higher.", "At a charge of +1, it has 1 O at 1.00 Å. At a charge of −1, it has 1 O at 0.97 Å, and one O atom has moved 1.3 Å off its site.", "At a charge of −1 the defect can capture a hole from the valence-band top, which frees 3.36 eV. The atoms then move, by 7.8 amu^½ Å in mass-weighted distance, and give 1.49 eV to phonons, so the emission peaks at 1.88 eV. Of that relaxation, 0.33 eV is the correction for the cell's size, mostly for the ions' polarisation beyond it. The motion and its forces are only those within the cell. By the forces that set off that motion, the phonons' mean energy is 42 meV, and so the Huang–Rhys factor is 35. That makes the band 0.59 eV wide at half its height in the cold, and 0.72 eV at 300 K. The two states' parabolas cross 0.59 eV up, which is the classical barrier to capture without light. Any error in HSE06's gap passes into these energies. This capture is at the level (0/−1), 3.36 eV above the valence-band top and 1.83 eV below the conduction-band bottom. That isn't among the levels above, since the state at a charge of 0 misses being stable by 0.37 eV where it comes nearest. In that state, with one unpaired electron and 90% of the atoms' spin on one As and three O, it has 1 O at 0.98 Å. Stiff modes rule the phonons' mean energy, so the Huang–Rhys factor is a lower bound. The hole is taken from its band's edge, though by this method it first traps itself in this crystal, by 0.83 eV, which would lower the zero-phonon line by as much. In our tests in GaN, this method's emission peaks were 0.15 to 0.9 eV too low.", "In r²SCAN the lowest state at a charge of −1 came from the proton's own structure, and lies 0.85 eV below the best from the other starting structures. From +1 to that state the H stays bonded to O, and one As–O bond lengthens from 1.83 to 2.58 Å.", "H is bonded at −1 as it is at +1, so it isn't a hydride there, and the two electrons are on the host.", "H₂ is taken as no richer than at 1000 K and 1 bar, and all else is at 0 K. Steam and hydrogen's other gaseous compounds are counted only as solids at 0 K, so in a crystal that hydrogen reduces easily the true formation energy is higher. With the Fermi level less than 2.21 eV above the valence-band top its energy is below zero, so it would form until it had pushed the Fermi level back."], "on_the_method": {"known_error": "This sort of defect wasn't checked systematically, but donors' levels deeper than 0.1 eV were 0.4 eV from measured ones on average, and anion vacancies' 0.6 eV; formation energies were 0.5 eV off for Schottky and Frenkel pairs, nearly all in halides, and a like calculation of neutral oxygen vacancies was 0.8 eV off."}}, "run_times": {"this_property": ["Our DFT code, r²SCAN single point (52 atoms, 16 k-points): 13 s on 16 vCPUs (AMD EPYC).", "Our DFT code, HSE06 single point (52 atoms, 8 k-points): 4.2 min on 32 vCPUs (AMD EPYC).", "Our DFT code, r²SCAN single point with band energies (52 atoms, 24 k-points, bands at 4 k-points): 19 s on 16 vCPUs (AMD EPYC).", "Our DFT code, r²SCAN DFPT Γ-point phonons, permittivity and Born charges with their ground state (52 atoms, 16 k-points, further k-points of its own for the field's response): 4.8 min on 16 vCPUs (AMD EPYC).", "pydefect, finite-size charge corrections, 13 runs: 2 to 3 s each on 4 vCPUs (AMD EPYC), summing to 30 s.", "Its runs, timed or not, include those on the perfect crystal, and any on an element, but not those behind its hull of competing phases."]}}